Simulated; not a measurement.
{"formula": "HgGeSe", "space_group": "C2/m", "property": "surface energy and work function", "of": {"face": "(2 0 1)", "termination": "Hg, with Ge at 0.26 Å beneath it as cut"}, "method": {"name": "r²SCAN+rVV10 on a slab", "program": "dft", "known_error": "In our r²SCAN tests, work functions were 0.2 eV too low on average and up to 0.7 (37 faces of 16 crystals), and five elements' mean surface energies within 21% of measurement; compounds' are untested."}, "notes": ["The surface stress is rough: in our test on one face of a metal, it went from 0.8 to 1.9 N/m with the mesh and the thickness.", "The cut breaks 11.1 Hg–Ge (3.08 Å) and 2.8 Hg–Hg (2.96 Å) bonds per nm², for the two new faces together.", "The slab is bare and stoichiometric. A learned potential (PET-OMat) chose its cut and starting positions, from which r²SCAN+rVV10 relaxed it, with its middle held. A reconstruction may have been missed, and no other thickness was tried.", "The values leave out spin–orbit coupling."], "caution": "Some of these results are doubtful; see the notes after them.", "structure": {"cell": {"a": 17.924, "b": 3.582, "c": 5.022, "beta": 87.39}, "sites": [["Hg", "4i", 0.0407, 0, 0.2373], ["Ge", "4i", 0.3288, 0, 0.6037], ["Se", "4i", 0.1851, 0, 0.7471]], "relaxed_in": "r²SCAN+rVV10", "starting_structure": "a calculated one from the Alexandria database", "slab": {"atoms": 30, "thickness_A": 22.3, "surface_cell": {"a": 3.58, "b": 10.23, "gamma": 79.9}}}, "values": {"surface_energy_J_per_m2": null, "work_function_eV": 4.34, "tensile_surface_stress_averaged_over_directions_N_per_m": 0.2, "outer_atoms_move_out_from_slab_middle_A": {"Hg": 0.24}}, "ground_state": {"method": "r²SCAN+rVV10", "program": "dft", "energy_above_hull_meV_per_atom": 131, "magnetic_order": "none"}, "notes_on_the_results": {"notes": ["Relaxed in a learned potential, the crystal would itself distort in this face's cell. That may have lowered the surface energy by up to 0.06 J/m², so it isn't given as a value. The slab's free planes may have distorted too, so its other values are less sure.", "Relaxing moves Hg atoms by up to 1.3 Å, so the values are of a face that has rearranged, and may no longer end as it was cut.", "The slab has a gap of 0.10 eV, at whose middle the Fermi level is taken.", "The atoms of so soft a crystal can stay where the learned potential left them, with forces under the limit, so the outer atoms' moves are unsure.", "Another cut of this face, which the learned potential puts about as low or lower, wasn't calculated to the end or failed a check.", "The remaining notes are on the crystal's structure and ground state.", "The crystal's relaxation moved far from the starting structure.", "The crystal's strongest bonds, judged by their lengths, formed chains before its relaxation, and now form a three-dimensional network.", "Another structure of this formula, one from Alexandria in space group P2_1/m, lies 59 meV per atom below the crystal."]}, "run_times": {"this_property": ["The learned potential PET-OMat, first guess at the structure, which DFT may not use (6 atoms): 14 s on 4 vCPUs (AMD EPYC).", "The learned potential PET-OMat, screening and relaxations of candidate slabs, 3 runs (at most 112 atoms): from 42 s (1 face) to 5.8 min (14 faces) on 16 vCPUs (Intel Xeon), summing to 9.1 min.", "r²SCAN+rVV10 relaxation in a fixed cell, 5 runs (cell with vacuum): from 31 s (12 atoms, 88 k-points, 5 steps) to 11 min (30 atoms, 44 k-points, 12 steps) on 16 vCPUs, summing to 15 min.", "r²SCAN+rVV10 single point, 8 runs: from 27 s (12 atoms, 176 k-points, cell with vacuum) to 3.8 min (30 atoms, 96 k-points, cell with vacuum) on 16 vCPUs (Intel Xeon), summing to 12 min.", "r²SCAN+rVV10 single point with band energies, 4 runs (cell with vacuum): from 40 s (12 atoms, 176 k-points, bands at 37 k-points) to 2.3 min (30 atoms, 96 k-points, bands at 25 k-points) on 16 vCPUs, summing to 5.0 min.", "Together these used 11 vCPU-hours.", "These runs were for 5 cuts of its faces together."]}}